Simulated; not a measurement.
{"formula": "Mg2Cd3Se5", "space_group": "I-4m2", "property": "electronic permittivity and Born charges", "method": {"name": "HSE06 perturbation theory, with the ions held, on the structure from r²SCAN+rVV10", "program": "dft", "known_error": "In our tests of HSE06 on 19 crystals without moments, the electronic permittivity was typically 2% from the measured one, and at worst 35% too low."}, "notes": ["The indices and the reflectance, at normal incidence, hold well below the gap and above the vibrations, and the polarisability is by Clausius and Mossotti's relation. A single permittivity is a mean over directions, and the single index and the reflectance follow from the mean electronic permittivity. The principal indices are listed lowest first, and the birefringence is their spread.", "Tensors have x along a and y in the plane of a and b, and a Born tensor is that of the atom at its site's listed position, with a row for each direction of the field. An element's sites are numbered in the structure's order.", "The structure's stability wasn't tested in HSE06.", "The remaining notes are on the crystal's structure and ground state.", "The gap in r²SCAN+rVV10 is typically 20 to 30% too narrow, by our tests."], "structure": {"cell": {"a": 4.27, "c": 30.065}, "sites": [["Mg", "4e", 0, 0, 0.4008], ["Cd", "2a", 0, 0, 0], ["Cd", "4e", 0, 0, 0.1984], ["Se", "2c", 0, 0.5, 0.25], ["Se", "4f", 0, 0.5, 0.0519], ["Se", "4f", 0, 0.5, 0.6466]], "relaxed_in": "r²SCAN+rVV10", "starting_structure": "a calculated one, made by putting other elements into a structure from the Materials Project or the Crystallography Open Database and relaxing it with the learned potential PET-OMat"}, "values": {"electronic_permittivity": 5.22, "refractive_index": 2.29, "principal_refractive_indices": [2.278, 2.29, 2.29], "birefringence": 0.011, "reflectance_below_the_gap": 0.153, "electronic_polarisability_Å3_per_formula_unit": 38.3, "electronic_permittivity_tensor": [[5.24, 0, 0], [0, 5.24, 0], [0, 0, 5.19]], "born_charges_e": [{"site": "Mg", "mean": 1.94, "tensor": [[1.88, 0, 0], [0, 1.87, 0], [0, 0, 2.06]]}, {"site": "Cd1", "mean": 2.18, "tensor": [[2.21, 0, 0], [0, 2.21, 0], [0, 0, 2.13]]}, {"site": "Cd2", "mean": 2.15, "tensor": [[2.18, 0, 0], [0, 2.23, 0], [0, 0, 2.05]]}, {"site": "Se1", "mean": -2.08, "tensor": [[-2.13, 0, 0], [0, -2.13, 0], [0, 0, -1.97]]}, {"site": "Se2", "mean": -2.06, "tensor": [[-1.93, 0, 0], [0, -2.16, 0], [0, 0, -2.1]]}, {"site": "Se3", "mean": -2.08, "tensor": [[-2.19, 0, 0], [0, -1.94, 0], [0, 0, -2.09]]}]}, "ground_state": {"method": "r²SCAN+rVV10", "program": "dft", "energy_above_hull_meV_per_atom": 12, "magnetic_order": "none"}, "notes_on_the_results": {"notes": ["The field's k-mesh was a little too coarse. So the response is corrected by two thirds of the change that r²SCAN shows from that mesh to a converged one, since HSE06's electronic permittivity changed by about that share in our tests. Uncorrected, its mean is 5.10."]}, "run_times": {"this_property": ["HSE06 single point (10 atoms, 25 k-points): 24 s on 16 vCPUs (AMD EPYC).", "HSE06 DFPT permittivity and Born charges with their ground state (10 atoms, 25 k-points): 8.2 min on 16 vCPUs (Intel Xeon).", "r²SCAN DFPT permittivity and Born charges with their ground state (10 atoms, 25 k-points): 59 s on 4 vCPUs (AMD EPYC).", "r²SCAN DFPT permittivity and Born charges with their ground state (10 atoms, 81 k-points, 400-point k-mesh for the field's response in a reduced basis): 5.5 min on 16 vCPUs (Intel Xeon).", "Together these used 3.8 vCPU-hours."]}}